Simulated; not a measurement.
{"formula": "CaMnFeGe2", "space_group": "I-4m2", "property": "altermagnetism and spin splitting", "method": {"name": "r²SCAN", "program": "dft", "known_error": "Its classing of a given order agreed with a second analysis for all 137 antiferromagnets in our tests, so it is as sure as the calculated order and structure."}, "notes": ["In the calculated order, spins are opposed in all of the Fe–Mn pairs at 2.87 Å and in none of the Fe–Fe pairs at 4.06 Å. The real crystal's pattern can be another.", "The remaining notes are on the crystal's structure and ground state.", "r²SCAN puts the magnetic metals Cr, Fe and Co too low in energy beside many of their compounds, so one that has been made can seem unstable, most of all where that element is among its competing phases.", "r²SCAN can give a metal moments that are too large, or that the real one lacks, and can choose the wrong order."], "values": {"is_altermagnet": false, "largest_spin_moment_within_a_sphere_μB": 3.49}, "structure": {"cell": {"a": 4.061, "c": 10.906}, "sites": [["Ca", "2a", 0, 0, 0], ["Mn", "2c", 0, 0.5, 0.25], ["Fe", "2d", 0, 0.5, 0.75], ["Ge", "4e", 0, 0, 0.3799]], "relaxed_in": "r²SCAN", "starting_structure": "a calculated one from the Materials Project"}, "ground_state": {"method": "r²SCAN", "program": "dft", "energy_above_hull_meV_per_atom": 54, "magnetic_order": "antiferromagnetic"}, "notes_on_the_results": {"notes": ["It isn't an altermagnet, since a translation takes one spin's atoms to the other's, which makes the two spins' bands the same at every k-point. None of the orders that were searched is one."]}}